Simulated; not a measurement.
{"material": "amorphous Ta₀.₇Dy₀.₃O₂.₂ on 4H-SiC", "family": "amorphous insulators on GaN and silicon carbide", "design": {"channel": "4H-SiC", "host": "Ta", "guest": "Dy", "share": 0.3, "nitrogen": 0}, "what": "one periodic stack of amorphous Ta₀.₇Dy₀.₃O₂.₂ and 4H-SiC(0001), with two interfaces", "formula": "Dy9Ta21C120H24O78Si120", "method": "Quenched from the melt with the learned potential PET-MAD, and partly relaxed in r²SCAN (our DFT code) with the channel's inner planes held. The barriers use this stack's line-up, HSE06 edges for the channel, and dielectric-dependent PBE0 edges for the vibrating glass. The channel is two mirrored halves, whose backs are capped with hydrogen and face each other across a gap.", "check_against_measurements": {"summary": "Barriers for holes were compared with 18 photoemission values from three groups, mostly of simple oxides on GaN. A change of insulator within one group's values was 0.63 eV off, against 1.03 eV for predicting no change, but among the metal oxides alone it was hardly better than predicting no change. Barriers for electrons failed the same check (1.6 eV off, no better than no change), and oxynitrides, the interface's own dipole and the other properties are unchecked.", "properties": {"barrier for holes": {"bar": "missed, with an error in a change of 0.63 eV, where 0.5 was allowed and predicting no change gives 1.03", "least_change_taken_as_resolved": "0.65 eV"}}, "failed": {"barrier for electrons": "an error in a change of 1.63 eV, against a bar of 0.50 and 1.60 for predicting no change"}}, "known_limit": "Against 12 measured cases on GaN and SiC, ten of this method's conduction edges were within about 0.8 eV, as often high as low. MgO's was about 3 eV too low, and that of an oxide of Al and Ti 1.5 eV too high. So a change in the barrier for electrons between insulators was no better than predicting none. Where our DFT code holds a lanthanide's 4f shell in the core, it uses pslibrary's PAW files with an added f projector. That projector was set by agreement with VASP, so a repeat in VASP isn't wholly independent.", "caveats": ["The learned potential treated Dy as Y. DFT has Dy with its 4f shell in the core, so the edges leave out any 4f levels.", "By our own rule, a cell is partly crystallised if its cations' strongest Bragg peak is over half a perfect crystal's. Glassy ones have 0.15 to 0.4 of it, and some lie between.", "The hybrid's gaps of these glasses can miss those of real films by about 2 eV either way. Silica's is 9.9 eV against a measured 8.9 (Afanas'ev and Stesmans, 2000), and MgO's barriers on GaN are 2.3 eV for holes and 0.1 for electrons, against a measured 1.2 and 2.8 (Supardan and colleagues, 2019)."], "quench_ps": 13.8, "partly_crystallised": false, "strongest_bragg_peak_of_the_cations": 0.256, "barriers_ev": {"electrons": 0.542, "holes": 2.157}, "r2scan_gap_at_one_k_point_ev": 2.137, "largest_force_left_ev_angstrom": 0.537, "structure_from_learned_potential": {"lattice_angstrom": [[9.228, 5.328, 0.0], [-9.228, 5.328, 0.0], [0.0, 0.0, 45.512]], "sites_fractional": [["Si", 0.0002, 0.4996, 0.6003], ["Si", 0.1682, 0.8446, 0.6032], ["Si", 0.0011, 0.0036, 0.5997], ["Si", 0.1698, 0.3399, 0.6016], ["Si", 0.335, 0.6706, 0.6021], ["Si", 0.3342, 0.1717, 0.602], ["Si", 0.4993, 0.5028, 0.6044], ["Si", 0.6763, 0.8452, 0.6045], ["Si", 0.4984, 0.9997, 0.6028], ["Si", 0.6712, 0.3358, 0.6022], ["Si", 0.8374, 0.6694, 0.6026], ["Si", 0.8359, 0.1711, 0.6], ["C", 0.1678, 0.6731, 0.5896], ["C", 0.3359, 0.0053, 0.5883], ["C", 0.1689, 0.1717, 0.5879], ["C", 0.3363, 0.505, 0.5882], ["C", 0.5041, 0.8364, 0.5893], ["C", 0.5036, 0.338, 0.5896], ["C", 0.6688, 0.6715, 0.591], ["C", 0.8359, 0.005, 0.5871], ["C", 0.666, 0.1673, 0.5886], ["C", 0.8342, 0.5024, 0.5878], ["C", 0.0005, 0.8358, 0.5878], ["C", 0.0028, 0.3352, 0.5867], ["Si", 0.167, 0.6683, 0.5473], ["Si", 0.3338, 0.0008, 0.547], ["Si", 0.1672, 0.1678, 0.5466], ["Si", 0.3342, 0.501, 0.5469], ["Si", 0.5011, 0.8337, 0.5474], ["Si", 0.5007, 0.3343, 0.5474], ["Si", 0.6666, 0.6676, 0.548], ["Si", 0.8333, 0.0004, 0.5463], ["Si", 0.6658, 0.1665, 0.5468], ["Si", 0.833, 0.5004, 0.5466], ["Si", 0.0, 0.8332, 0.5466], ["Si", 0.0007, 0.3333, 0.5461], ["C", 0.1667, 0.5, 0.5331], ["C", 0.3333, 0.8333, 0.5331], ["C", 0.1667, 1.0, 0.5331], ["C", 0.3333, 0.3333, 0.5331], ["C", 0.5, 0.6667, 0.5331], ["C", 0.5, 0.1667, 0.5331], ["C", 0.6667, 0.5, 0.5331], ["C", 0.8333, 0.8333, 0.5331], ["C", 0.6667, 1.0, 0.5331], ["C", 0.8333, 0.3333, 0.5331], ["C", 0.0, 0.6667, 0.5331], ["C", 0.0, 0.1667, 0.5331], ["Si", 0.1667, 0.5, 0.4915], ["Si", 0.3333, 0.8333, 0.4915], ["Si", 0.1667, 1.0, 0.4915], ["Si", 0.3333, 0.3333, 0.4915], ["Si", 0.5, 0.6667, 0.4915], ["Si", 0.5, 0.1667, 0.4915], ["Si", 0.6667, 0.5, 0.4915], ["Si", 0.8333, 0.8333, 0.4915], ["Si", 0.6667, 1.0, 0.4915], ["Si", 0.8333, 0.3333, 0.4915], ["Si", 0.0, 0.6667, 0.4915], ["Si", 0.0, 0.1667, 0.4915], ["C", 0.1667, 0.6667, 0.4776], ["C", 0.3333, 0.0, 0.4776], ["C", 0.1667, 0.1667, 0.4776], ["C", 0.3333, 0.5, 0.4776], ["C", 0.5, 0.8333, 0.4776], ["C", 0.5, 0.3333, 0.4776], ["C", 0.6667, 0.6667, 0.4776], ["C", 0.8333, 0.0, 0.4776], ["C", 0.6667, 0.1667, 0.4776], ["C", 0.8333, 0.5, 0.4776], ["C", 0.0, 0.8333, 0.4776], ["C", 0.0, 0.3333, 0.4776], ["Si", 0.1667, 0.6667, 0.4361], ["Si", 0.3333, 0.0, 0.4361], ["Si", 0.1667, 0.1667, 0.4361], ["Si", 0.3333, 0.5, 0.4361], ["Si", 0.5, 0.8333, 0.4361], ["Si", 0.5, 0.3333, 0.4361], ["Si", 0.6667, 0.6667, 0.4361], ["Si", 0.8333, 0.0, 0.4361], ["Si", 0.6667, 0.1667, 0.4361], ["Si", 0.8333, 0.5, 0.4361], ["Si", 0.0, 0.8333, 0.4361], ["Si", 0.0, 0.3333, 0.4361], ["C", 1.0, 0.5, 0.4224], ["C", 0.1667, 0.8333, 0.4224], ["C", 0.0, 0.0, 0.4224], ["C", 0.1667, 0.3333, 0.4224], ["C", 0.3333, 0.6667, 0.4224], ["C", 0.3333, 0.1667, 0.4224], ["C", 0.5, 0.5, 0.4224], ["C", 0.6667, 0.8333, 0.4224], ["C", 0.5, 1.0, 0.4224], ["C", 0.6667, 0.3333, 0.4224], ["C", 0.8333, 0.6667, 0.4224], ["C", 0.8333, 0.1667, 0.4224], ["Si", 1.0, 0.5, 0.3808], ["Si", 0.1667, 0.8333, 0.3808], ["Si", 0.0, 0.0, 0.3808], ["Si", 0.1667, 0.3333, 0.3808], ["Si", 0.3333, 0.6667, 0.3808], ["Si", 0.3333, 0.1667, 0.3808], ["Si", 0.5, 0.5, 0.3808], ["Si", 0.6667, 0.8333, 0.3808], ["Si", 0.5, 1.0, 0.3808], ["Si", 0.6667, 0.3333, 0.3808], ["Si", 0.8333, 0.6667, 0.3808], ["Si", 0.8333, 0.1667, 0.3808], ["C", 0.1667, 0.6667, 0.367], ["C", 0.3333, 0.0, 0.367], ["C", 0.1667, 0.1667, 0.367], ["C", 0.3333, 0.5, 0.367], ["C", 0.5, 0.8333, 0.367], ["C", 0.5, 0.3333, 0.367], ["C", 0.6667, 0.6667, 0.367], ["C", 0.8333, 0.0, 0.367], ["C", 0.6667, 0.1667, 0.367], ["C", 0.8333, 0.5, 0.367], ["C", 0.0, 0.8333, 0.367], ["C", 0.0, 0.3333, 0.367], ["H", 0.1667, 0.6667, 0.3435], ["H", 0.3333, 0.0, 0.3435], ["H", 0.1667, 0.1667, 0.3435], ["H", 0.3333, 0.5, 0.3435], ["H", 0.5, 0.8333, 0.3435], ["H", 0.5, 0.3333, 0.3435], ["H", 0.6667, 0.6667, 0.3435], ["H", 0.8333, 0.0, 0.3435], ["H", 0.6667, 0.1667, 0.3435], ["H", 0.8333, 0.5, 0.3435], ["H", 0.0, 0.8333, 0.3435], ["H", 0.0, 0.3333, 0.3435], ["Si", 0.9981, 0.5025, 0.0013], ["Si", 0.1614, 0.8337, 0.0003], ["Si", 0.9977, 0.9999, 1.0], ["Si", 0.165, 0.3319, 0.0007], ["Si", 0.33, 0.671, 0.9998], ["Si", 0.3303, 0.1664, 0.9986], ["Si", 0.5001, 0.5001, 0.9988], ["Si", 0.661, 0.8335, 0.9994], ["Si", 0.4984, 0.001, 0.0002], ["Si", 0.6625, 0.3332, 0.9976], ["Si", 0.8286, 0.6695, 0.9987], ["Si", 0.8304, 0.1708, 0.0008], ["C", 0.1641, 0.6685, 0.0142], ["C", 0.3303, 0.9998, 0.0131], ["C", 0.1642, 0.1663, 0.0137], ["C", 0.3325, 0.502, 0.0121], ["C", 0.4973, 0.8339, 0.0142], ["C", 0.4974, 0.3336, 0.0131], ["C", 0.6634, 0.6679, 0.0133], ["C", 0.8299, 0.0011, 0.0126], ["C", 0.6638, 0.1687, 0.0137], ["C", 0.8297, 0.5016, 0.0124], ["C", 0.9957, 0.833, 0.0139], ["C", 0.9996, 0.3355, 0.0144], ["Si", 0.1664, 0.6672, 0.0556], ["Si", 0.3329, 0.0001, 0.055], ["Si", 0.1665, 0.1665, 0.0552], ["Si", 0.3336, 0.5004, 0.0548], ["Si", 0.4996, 0.8333, 0.0554], ["Si", 0.4997, 0.3334, 0.0547], ["Si", 0.6661, 0.6667, 0.055], ["Si", 0.8326, 1.0, 0.0549], ["Si", 0.666, 0.1673, 0.0551], ["Si", 0.8322, 0.5003, 0.0547], ["Si", 0.9991, 0.833, 0.0553], ["Si", 0.0, 0.3337, 0.0556], ["C", 0.1667, 0.5, 0.069], ["C", 0.3333, 0.8333, 0.069], ["C", 0.1667, 1.0, 0.069], ["C", 0.3333, 0.3333, 0.069], ["C", 0.5, 0.6667, 0.069], ["C", 0.5, 0.1667, 0.069], ["C", 0.6667, 0.5, 0.069], ["C", 0.8333, 0.8333, 0.069], ["C", 0.6667, 1.0, 0.069], ["C", 0.8333, 0.3333, 0.069], ["C", 0.0, 0.6667, 0.069], ["C", 0.0, 0.1667, 0.069], ["Si", 0.1667, 0.5, 0.1106], ["Si", 0.3333, 0.8333, 0.1106], ["Si", 0.1667, 1.0, 0.1106], ["Si", 0.3333, 0.3333, 0.1106], ["Si", 0.5, 0.6667, 0.1106], ["Si", 0.5, 0.1667, 0.1106], ["Si", 0.6667, 0.5, 0.1106], ["Si", 0.8333, 0.8333, 0.1106], ["Si", 0.6667, 1.0, 0.1106], ["Si", 0.8333, 0.3333, 0.1106], ["Si", 0.0, 0.6667, 0.1106], ["Si", 0.0, 0.1667, 0.1106], ["C", 0.1667, 0.6667, 0.1245], ["C", 0.3333, 0.0, 0.1245], ["C", 0.1667, 0.1667, 0.1245], ["C", 0.3333, 0.5, 0.1245], ["C", 0.5, 0.8333, 0.1245], ["C", 0.5, 0.3333, 0.1245], ["C", 0.6667, 0.6667, 0.1245], ["C", 0.8333, 0.0, 0.1245], ["C", 0.6667, 0.1667, 0.1245], ["C", 0.8333, 0.5, 0.1245], ["C", 0.0, 0.8333, 0.1245], ["C", 0.0, 0.3333, 0.1245], ["Si", 0.1667, 0.6667, 0.166], ["Si", 0.3333, 0.0, 0.166], ["Si", 0.1667, 0.1667, 0.166], ["Si", 0.3333, 0.5, 0.166], ["Si", 0.5, 0.8333, 0.166], ["Si", 0.5, 0.3333, 0.166], ["Si", 0.6667, 0.6667, 0.166], ["Si", 0.8333, 0.0, 0.166], ["Si", 0.6667, 0.1667, 0.166], ["Si", 0.8333, 0.5, 0.166], ["Si", 0.0, 0.8333, 0.166], ["Si", 0.0, 0.3333, 0.166], ["C", 1.0, 0.5, 0.1797], ["C", 0.1667, 0.8333, 0.1797], ["C", 0.0, 0.0, 0.1797], ["C", 0.1667, 0.3333, 0.1797], ["C", 0.3333, 0.6667, 0.1797], ["C", 0.3333, 0.1667, 0.1797], ["C", 0.5, 0.5, 0.1797], ["C", 0.6667, 0.8333, 0.1797], ["C", 0.5, 1.0, 0.1797], ["C", 0.6667, 0.3333, 0.1797], ["C", 0.8333, 0.6667, 0.1797], ["C", 0.8333, 0.1667, 0.1797], ["Si", 1.0, 0.5, 0.2213], ["Si", 0.1667, 0.8333, 0.2213], ["Si", 0.0, 0.0, 0.2213], ["Si", 0.1667, 0.3333, 0.2213], ["Si", 0.3333, 0.6667, 0.2213], ["Si", 0.3333, 0.1667, 0.2213], ["Si", 0.5, 0.5, 0.2213], ["Si", 0.6667, 0.8333, 0.2213], ["Si", 0.5, 1.0, 0.2213], ["Si", 0.6667, 0.3333, 0.2213], ["Si", 0.8333, 0.6667, 0.2213], ["Si", 0.8333, 0.1667, 0.2213], ["C", 0.1667, 0.6667, 0.2351], ["C", 0.3333, 0.0, 0.2351], ["C", 0.1667, 0.1667, 0.2351], ["C", 0.3333, 0.5, 0.2351], ["C", 0.5, 0.8333, 0.2351], ["C", 0.5, 0.3333, 0.2351], ["C", 0.6667, 0.6667, 0.2351], ["C", 0.8333, 0.0, 0.2351], ["C", 0.6667, 0.1667, 0.2351], ["C", 0.8333, 0.5, 0.2351], ["C", 0.0, 0.8333, 0.2351], ["C", 0.0, 0.3333, 0.2351], ["H", 0.1667, 0.6667, 0.2587], ["H", 0.3333, 0.0, 0.2587], ["H", 0.1667, 0.1667, 0.2587], ["H", 0.3333, 0.5, 0.2587], ["H", 0.5, 0.8333, 0.2587], ["H", 0.5, 0.3333, 0.2587], ["H", 0.6667, 0.6667, 0.2587], ["H", 0.8333, 0.0, 0.2587], ["H", 0.6667, 0.1667, 0.2587], ["H", 0.8333, 0.5, 0.2587], ["H", 0.0, 0.8333, 0.2587], ["H", 0.0, 0.3333, 0.2587], ["O", 0.0102, 0.5039, 0.9646], ["O", 0.1741, 0.264, 0.7464], ["O", 0.5138, 0.5052, 0.9622], ["O", 0.9558, 0.7347, 0.8585], ["O", 0.4194, 0.5672, 0.7432], ["O", 0.9412, 0.1849, 0.7858], ["O", 0.9459, 0.2147, 0.9096], ["Ta", 0.2708, 0.8388, 0.7891], ["Dy", 0.7326, 0.1964, 0.8788], ["O", 0.685, 0.3326, 0.6386], ["Ta", 0.4828, 0.3729, 0.8646], ["O", 0.8974, 0.6324, 0.7272], ["Ta", 0.7546, 0.4079, 0.7381], ["O", 0.9995, 0.9888, 0.9642], ["O", 0.7276, 0.2218, 0.8256], ["O", 0.9701, 0.4883, 0.8208], ["O", 0.2221, 0.5922, 0.8625], ["O", 0.3349, 0.1068, 0.6909], ["O", 0.0726, 0.1218, 0.6821], ["O", 0.8532, 0.6681, 0.6385], ["O", 0.4507, 0.0206, 0.7844], ["Ta", 0.531, 0.996, 0.7443], ["O", 0.7072, 0.3264, 0.6927], ["Ta", 0.9278, 0.2853, 0.8181], ["O", 0.3267, 0.165, 0.9634], ["O", 0.3324, 0.7068, 0.8031], ["O", 0.794, 0.939, 0.6975], ["O", 0.1024, 0.0047, 0.9066], ["Ta", 0.8514, 0.3461, 0.6656], ["O", 0.3314, 0.82, 0.9158], ["Ta", 0.8782, 0.6724, 0.6803], ["O", 0.7257, 0.6953, 0.7562], ["O", 0.8901, 0.215, 0.6877], ["O", 0.8437, 0.1961, 0.965], ["O", 0.676, 0.9561, 0.7497], ["O", 0.1798, 0.3607, 0.6374], ["O", 0.3225, 0.689, 0.9639], ["Ta", 0.6461, 0.6565, 0.9327], ["O", 0.7107, 0.8867, 0.6396], ["Dy", 0.514, 0.3319, 0.6745], ["Dy", 0.1886, 0.1956, 0.7949], ["O", 0.1721, 0.8805, 0.6382], ["O", 0.8372, 0.1764, 0.6365], ["O", 0.0855, 0.0626, 0.8396], ["O", 0.9074, 0.7794, 0.804], ["O", 0.6059, 0.511, 0.9055], ["O", 0.1675, 0.4883, 0.6921], ["O", 0.6283, 0.2012, 0.748], ["O", 0.2118, 0.8316, 0.8301], ["O", 0.4809, 0.4891, 0.6402], ["O", 0.482, 0.9795, 0.6388], ["Ta", 0.3792, 0.3831, 0.7385], ["O", 0.9284, 0.1991, 0.853], ["O", 0.6289, 0.0112, 0.9076], ["O", 0.3251, 0.3079, 0.8909], ["Ta", 0.3035, 0.4961, 0.6676], ["O", 0.1248, 0.5005, 0.9181], ["Dy", 0.5649, 0.2674, 0.8002], ["Ta", 0.8723, 0.5368, 0.8496], ["O", 0.6925, 0.6237, 0.689], ["O", 0.5057, 0.9933, 0.9645], ["O", 0.7432, 0.4488, 0.7765], ["O", 0.2449, 0.7853, 0.688], ["O", 0.6422, 0.8238, 0.963], ["O", 0.3936, 0.2517, 0.8325], ["O", 0.9248, 0.393, 0.737], ["Ta", 0.1773, 0.0278, 0.6672], ["O", 0.1409, 0.8191, 0.964], ["O", 0.9539, 0.5429, 0.6821], ["O", 0.5526, 0.2549, 0.8851], ["O", 0.3526, 0.3852, 0.693], ["O", 0.975, 0.958, 0.7489], ["Ta", 0.9988, 0.8636, 0.9335], ["O", 0.022, 0.8592, 0.6878], ["O", 0.9999, 0.0066, 0.6357], ["O", 0.8651, 0.4311, 0.881], ["Dy", 0.1159, 0.6194, 0.7239], ["O", 0.9818, 0.4656, 0.6348], ["Ta", 0.8784, 0.0467, 0.6649], ["O", 0.8196, 0.6846, 0.9624], ["Dy", 0.0946, 0.1732, 0.8818], ["O", 0.3342, 0.6704, 0.6384], ["O", 0.5323, 0.9761, 0.7017], ["Dy", 0.4864, 0.2945, 0.9321], ["O", 0.1786, 0.9791, 0.7926], ["Ta", 0.9187, 0.7752, 0.7617], ["Ta", 0.0662, 0.8844, 0.8294], ["O", 0.1539, 0.3236, 0.9637], ["O", 0.5196, 0.7092, 0.9159], ["Ta", 0.3054, 0.5636, 0.8328], ["O", 0.6771, 0.4579, 0.8395], ["O", 0.4548, 0.5323, 0.8474], ["O", 0.6553, 0.3301, 0.9622], ["O", 0.5582, 0.3934, 0.7246], ["Dy", 0.9398, 0.1452, 0.7362], ["Ta", 0.0084, 0.3313, 0.9423], ["Ta", 0.1646, 0.6772, 0.9349], ["O", 0.4066, 0.3124, 0.7754], ["Dy", 0.6217, 0.7427, 0.7216], ["O", 0.0283, 0.711, 0.9164], ["Ta", 0.5141, 0.8731, 0.9337], ["Ta", 0.4173, 0.8431, 0.6717], ["O", 0.1631, 0.3775, 0.8178], ["O", 0.3241, 0.1748, 0.6379], ["O", 0.4565, 0.6938, 0.6848], ["O", 0.8201, 0.8085, 0.9151], ["O", 0.3478, 0.8173, 0.7476], ["O", 0.0928, 0.7296, 0.767]]}, "structure_after_r2scan": {"lattice_angstrom": [[9.228, 5.328, 0.0], [-9.228, 5.328, 0.0], [0.0, 0.0, 45.512]], "sites_fractional": [["Si", 0.9992, 0.495, 0.6008], ["Si", 0.1672, 0.8396, 0.6034], ["Si", 0.0004, 0.9993, 0.5997], ["Si", 0.1691, 0.3355, 0.6016], ["Si", 0.3343, 0.6653, 0.6022], ["Si", 0.3329, 0.1666, 0.6024], ["Si", 0.499, 0.4979, 0.6046], ["Si", 0.6738, 0.8395, 0.604], ["Si", 0.4967, 0.9945, 0.6032], ["Si", 0.6703, 0.3313, 0.602], ["Si", 0.8373, 0.6655, 0.6028], ["Si", 0.8348, 0.1663, 0.5995], ["C", 0.1671, 0.6687, 0.5901], ["C", 0.335, 0.0011, 0.5887], ["C", 0.1681, 0.1676, 0.5882], ["C", 0.3359, 0.5008, 0.5883], ["C", 0.5026, 0.8321, 0.5893], ["C", 0.5025, 0.3334, 0.5898], ["C", 0.6683, 0.6671, 0.5911], ["C", 0.8351, 0.0006, 0.5872], ["C", 0.6647, 0.1628, 0.5886], ["C", 0.8338, 0.499, 0.5881], ["C", 0.9999, 0.8321, 0.5879], ["C", 0.0023, 0.3317, 0.5869], ["Si", 0.1667, 0.6675, 0.5475], ["Si", 0.3337, 0.0002, 0.5471], ["Si", 0.167, 0.1671, 0.5467], ["Si", 0.3342, 0.5003, 0.547], ["Si", 0.5007, 0.833, 0.5473], ["Si", 0.5005, 0.3334, 0.5475], ["Si", 0.6665, 0.6667, 0.548], ["Si", 0.8333, 0.9998, 0.5462], ["Si", 0.6654, 0.1655, 0.5468], ["Si", 0.8331, 0.4999, 0.5467], ["Si", 0.9999, 0.8326, 0.5467], ["Si", 0.0007, 0.3328, 0.5461], ["C", 0.1667, 0.5, 0.5331], ["C", 0.3333, 0.8333, 0.5331], ["C", 0.1667, 1.0, 0.5331], ["C", 0.3333, 0.3333, 0.5331], ["C", 0.5, 0.6667, 0.5331], ["C", 0.5, 0.1667, 0.5331], ["C", 0.6667, 0.5, 0.5331], ["C", 0.8333, 0.8333, 0.5331], ["C", 0.6667, 1.0, 0.5331], ["C", 0.8333, 0.3333, 0.5331], ["C", 0.0, 0.6667, 0.5331], ["C", 0.0, 0.1667, 0.5331], ["Si", 0.1667, 0.5, 0.4915], ["Si", 0.3333, 0.8333, 0.4915], ["Si", 0.1667, 1.0, 0.4915], ["Si", 0.3333, 0.3333, 0.4915], ["Si", 0.5, 0.6667, 0.4915], ["Si", 0.5, 0.1667, 0.4915], ["Si", 0.6667, 0.5, 0.4915], ["Si", 0.8333, 0.8333, 0.4915], ["Si", 0.6667, 1.0, 0.4915], ["Si", 0.8333, 0.3333, 0.4915], ["Si", 0.0, 0.6667, 0.4915], ["Si", 0.0, 0.1667, 0.4915], ["C", 0.1667, 0.6667, 0.4776], ["C", 0.3333, 0.0, 0.4776], ["C", 0.1667, 0.1667, 0.4776], ["C", 0.3333, 0.5, 0.4776], ["C", 0.5, 0.8333, 0.4776], ["C", 0.5, 0.3333, 0.4776], ["C", 0.6667, 0.6667, 0.4776], ["C", 0.8333, 0.0, 0.4776], ["C", 0.6667, 0.1667, 0.4776], ["C", 0.8333, 0.5, 0.4776], ["C", 0.0, 0.8333, 0.4776], ["C", 0.0, 0.3333, 0.4776], ["Si", 0.1667, 0.6667, 0.4361], ["Si", 0.3333, 0.0, 0.4361], ["Si", 0.1667, 0.1667, 0.4361], ["Si", 0.3333, 0.5, 0.4361], ["Si", 0.5, 0.8333, 0.4361], ["Si", 0.5, 0.3333, 0.4361], ["Si", 0.6667, 0.6667, 0.4361], ["Si", 0.8333, 0.0, 0.4361], ["Si", 0.6667, 0.1667, 0.4361], ["Si", 0.8333, 0.5, 0.4361], ["Si", 0.0, 0.8333, 0.4361], ["Si", 0.0, 0.3333, 0.4361], ["C", 1.0, 0.5, 0.4224], ["C", 0.1667, 0.8333, 0.4224], ["C", 0.0, 0.0, 0.4224], ["C", 0.1667, 0.3333, 0.4224], ["C", 0.3333, 0.6667, 0.4224], ["C", 0.3333, 0.1667, 0.4224], ["C", 0.5, 0.5, 0.4224], ["C", 0.6667, 0.8333, 0.4224], ["C", 0.5, 1.0, 0.4224], ["C", 0.6667, 0.3333, 0.4224], ["C", 0.8333, 0.6667, 0.4224], ["C", 0.8333, 0.1667, 0.4224], ["Si", 1.0, 0.5, 0.3808], ["Si", 0.1667, 0.8333, 0.3808], ["Si", 0.0, 0.0, 0.3808], ["Si", 0.1667, 0.3333, 0.3808], ["Si", 0.3333, 0.6667, 0.3808], ["Si", 0.3333, 0.1667, 0.3808], ["Si", 0.5, 0.5, 0.3808], ["Si", 0.6667, 0.8333, 0.3808], ["Si", 0.5, 1.0, 0.3808], ["Si", 0.6667, 0.3333, 0.3808], ["Si", 0.8333, 0.6667, 0.3808], ["Si", 0.8333, 0.1667, 0.3808], ["C", 0.1667, 0.6667, 0.367], ["C", 0.3333, 0.0, 0.367], ["C", 0.1667, 0.1667, 0.367], ["C", 0.3333, 0.5, 0.367], ["C", 0.5, 0.8333, 0.367], ["C", 0.5, 0.3333, 0.367], ["C", 0.6667, 0.6667, 0.367], ["C", 0.8333, 0.0, 0.367], ["C", 0.6667, 0.1667, 0.367], ["C", 0.8333, 0.5, 0.367], ["C", 0.0, 0.8333, 0.367], ["C", 0.0, 0.3333, 0.367], ["H", 0.1667, 0.6667, 0.3435], ["H", 0.3333, 0.0, 0.3435], ["H", 0.1667, 0.1667, 0.3435], ["H", 0.3333, 0.5, 0.3435], ["H", 0.5, 0.8333, 0.3435], ["H", 0.5, 0.3333, 0.3435], ["H", 0.6667, 0.6667, 0.3435], ["H", 0.8333, 0.0, 0.3435], ["H", 0.6667, 0.1667, 0.3435], ["H", 0.8333, 0.5, 0.3435], ["H", 0.0, 0.8333, 0.3435], ["H", 0.0, 0.3333, 0.3435], ["Si", 0.999, 0.5009, 0.0012], ["Si", 0.1622, 0.8331, 0.0006], ["Si", 0.9986, 0.9987, 0.0002], ["Si", 0.1656, 0.3311, 0.0007], ["Si", 0.331, 0.6701, 0.0001], ["Si", 0.3318, 0.1657, 0.9988], ["Si", 0.5014, 0.4985, 0.9993], ["Si", 0.6617, 0.8315, 0.9999], ["Si", 0.4999, 0.9994, 0.0002], ["Si", 0.6645, 0.3321, 0.9984], ["Si", 0.8299, 0.6686, 0.999], ["Si", 0.8322, 0.1701, 0.0004], ["C", 0.1645, 0.6674, 0.0143], ["C", 0.3318, 0.9989, 0.0131], ["C", 0.1652, 0.1657, 0.0136], ["C", 0.3333, 0.5009, 0.0121], ["C", 0.4981, 0.8329, 0.0144], ["C", 0.4986, 0.3325, 0.0135], ["C", 0.6645, 0.6667, 0.0136], ["C", 0.8309, 0.0003, 0.0126], ["C", 0.6653, 0.167, 0.0137], ["C", 0.8315, 0.5011, 0.0126], ["C", 0.9967, 0.8325, 0.0142], ["C", 0.0005, 0.3345, 0.0144], ["Si", 0.1663, 0.667, 0.0555], ["Si", 0.3332, 0.9999, 0.0549], ["Si", 0.1666, 0.1664, 0.0551], ["Si", 0.3336, 0.5002, 0.0548], ["Si", 0.4997, 0.8332, 0.0554], ["Si", 0.4999, 0.3331, 0.0548], ["Si", 0.6663, 0.6664, 0.0551], ["Si", 0.8326, 0.9999, 0.0548], ["Si", 0.6662, 0.1668, 0.0551], ["Si", 0.8327, 0.5003, 0.0547], ["Si", 0.9991, 0.8328, 0.0553], ["Si", 0.0001, 0.3334, 0.0556], ["C", 0.1667, 0.5, 0.069], ["C", 0.3333, 0.8333, 0.069], ["C", 0.1667, 1.0, 0.069], ["C", 0.3333, 0.3333, 0.069], ["C", 0.5, 0.6667, 0.069], ["C", 0.5, 0.1667, 0.069], ["C", 0.6667, 0.5, 0.069], ["C", 0.8333, 0.8333, 0.069], ["C", 0.6667, 1.0, 0.069], ["C", 0.8333, 0.3333, 0.069], ["C", 0.0, 0.6667, 0.069], ["C", 0.0, 0.1667, 0.069], ["Si", 0.1667, 0.5, 0.1106], ["Si", 0.3333, 0.8333, 0.1106], ["Si", 0.1667, 1.0, 0.1106], ["Si", 0.3333, 0.3333, 0.1106], ["Si", 0.5, 0.6667, 0.1106], ["Si", 0.5, 0.1667, 0.1106], ["Si", 0.6667, 0.5, 0.1106], ["Si", 0.8333, 0.8333, 0.1106], ["Si", 0.6667, 1.0, 0.1106], ["Si", 0.8333, 0.3333, 0.1106], ["Si", 0.0, 0.6667, 0.1106], ["Si", 0.0, 0.1667, 0.1106], ["C", 0.1667, 0.6667, 0.1245], ["C", 0.3333, 0.0, 0.1245], ["C", 0.1667, 0.1667, 0.1245], ["C", 0.3333, 0.5, 0.1245], ["C", 0.5, 0.8333, 0.1245], ["C", 0.5, 0.3333, 0.1245], ["C", 0.6667, 0.6667, 0.1245], ["C", 0.8333, 0.0, 0.1245], ["C", 0.6667, 0.1667, 0.1245], ["C", 0.8333, 0.5, 0.1245], ["C", 0.0, 0.8333, 0.1245], ["C", 0.0, 0.3333, 0.1245], ["Si", 0.1667, 0.6667, 0.166], ["Si", 0.3333, 0.0, 0.166], ["Si", 0.1667, 0.1667, 0.166], ["Si", 0.3333, 0.5, 0.166], ["Si", 0.5, 0.8333, 0.166], ["Si", 0.5, 0.3333, 0.166], ["Si", 0.6667, 0.6667, 0.166], ["Si", 0.8333, 0.0, 0.166], ["Si", 0.6667, 0.1667, 0.166], ["Si", 0.8333, 0.5, 0.166], ["Si", 0.0, 0.8333, 0.166], ["Si", 0.0, 0.3333, 0.166], ["C", 1.0, 0.5, 0.1797], ["C", 0.1667, 0.8333, 0.1797], ["C", 0.0, 0.0, 0.1797], ["C", 0.1667, 0.3333, 0.1797], ["C", 0.3333, 0.6667, 0.1797], ["C", 0.3333, 0.1667, 0.1797], ["C", 0.5, 0.5, 0.1797], ["C", 0.6667, 0.8333, 0.1797], ["C", 0.5, 1.0, 0.1797], ["C", 0.6667, 0.3333, 0.1797], ["C", 0.8333, 0.6667, 0.1797], ["C", 0.8333, 0.1667, 0.1797], ["Si", 1.0, 0.5, 0.2213], ["Si", 0.1667, 0.8333, 0.2213], ["Si", 0.0, 0.0, 0.2213], ["Si", 0.1667, 0.3333, 0.2213], ["Si", 0.3333, 0.6667, 0.2213], ["Si", 0.3333, 0.1667, 0.2213], ["Si", 0.5, 0.5, 0.2213], ["Si", 0.6667, 0.8333, 0.2213], ["Si", 0.5, 1.0, 0.2213], ["Si", 0.6667, 0.3333, 0.2213], ["Si", 0.8333, 0.6667, 0.2213], ["Si", 0.8333, 0.1667, 0.2213], ["C", 0.1667, 0.6667, 0.2351], ["C", 0.3333, 0.0, 0.2351], ["C", 0.1667, 0.1667, 0.2351], ["C", 0.3333, 0.5, 0.2351], ["C", 0.5, 0.8333, 0.2351], ["C", 0.5, 0.3333, 0.2351], ["C", 0.6667, 0.6667, 0.2351], ["C", 0.8333, 0.0, 0.2351], ["C", 0.6667, 0.1667, 0.2351], ["C", 0.8333, 0.5, 0.2351], ["C", 0.0, 0.8333, 0.2351], ["C", 0.0, 0.3333, 0.2351], ["H", 0.1667, 0.6667, 0.2587], ["H", 0.3333, 0.0, 0.2587], ["H", 0.1667, 0.1667, 0.2587], ["H", 0.3333, 0.5, 0.2587], ["H", 0.5, 0.8333, 0.2587], ["H", 0.5, 0.3333, 0.2587], ["H", 0.6667, 0.6667, 0.2587], ["H", 0.8333, 0.0, 0.2587], ["H", 0.6667, 0.1667, 0.2587], ["H", 0.8333, 0.5, 0.2587], ["H", 0.0, 0.8333, 0.2587], ["H", 0.0, 0.3333, 0.2587], ["O", 0.0135, 0.5008, 0.9645], ["O", 0.1684, 0.2394, 0.7425], ["O", 0.5173, 0.5001, 0.9629], ["O", 0.9719, 0.7024, 0.859], ["O", 0.4287, 0.5375, 0.7466], ["O", 0.9258, 0.1412, 0.7817], ["O", 0.9575, 0.2128, 0.908], ["Ta", 0.2736, 0.7942, 0.7903], ["Dy", 0.7479, 0.1704, 0.8782], ["O", 0.6837, 0.3245, 0.6386], ["Ta", 0.4975, 0.3285, 0.8631], ["O", 0.9031, 0.6124, 0.7287], ["Ta", 0.7564, 0.3853, 0.7375], ["O", 0.9996, 0.9877, 0.9645], ["O", 0.7291, 0.1923, 0.8229], ["O", 0.9858, 0.452, 0.8193], ["O", 0.1946, 0.4292, 0.8645], ["O", 0.3282, 0.0959, 0.692], ["O", 0.0634, 0.1038, 0.6834], ["O", 0.8545, 0.6621, 0.6389], ["O", 0.4538, 0.9791, 0.7854], ["Ta", 0.53, 0.9682, 0.7445], ["O", 0.7027, 0.3023, 0.6925], ["Ta", 0.9237, 0.245, 0.8146], ["O", 0.3309, 0.1647, 0.9636], ["O", 0.3142, 0.6521, 0.807], ["O", 0.7928, 0.916, 0.6973], ["O", 0.101, 0.009, 0.9067], ["Ta", 0.8455, 0.3286, 0.6645], ["O", 0.3338, 0.8154, 0.9158], ["Ta", 0.8823, 0.6581, 0.6801], ["O", 0.7441, 0.689, 0.7577], ["O", 0.8797, 0.1931, 0.6874], ["O", 0.8497, 0.1964, 0.9645], ["O", 0.674, 0.9262, 0.7482], ["O", 0.179, 0.3508, 0.6376], ["O", 0.3244, 0.689, 0.9642], ["Ta", 0.6475, 0.6454, 0.9329], ["O", 0.7037, 0.8763, 0.6396], ["Dy", 0.5126, 0.315, 0.6742], ["Dy", 0.1527, 0.1265, 0.7866], ["O", 0.169, 0.8706, 0.6387], ["O", 0.8344, 0.1661, 0.6362], ["O", 0.0972, 0.0361, 0.8382], ["O", 0.9147, 0.736, 0.8061], ["O", 0.6157, 0.5, 0.9069], ["O", 0.1682, 0.4687, 0.692], ["O", 0.6272, 0.1747, 0.7488], ["O", 0.2309, 0.8119, 0.8319], ["O", 0.4809, 0.4807, 0.6405], ["O", 0.4793, 0.9711, 0.6393], ["Ta", 0.3766, 0.3525, 0.7385], ["O", 0.9246, 0.1594, 0.8496], ["O", 0.6385, 0.9969, 0.9089], ["O", 0.3454, 0.2802, 0.8898], ["Ta", 0.3082, 0.4846, 0.6674], ["O", 0.1272, 0.5028, 0.9179], ["Dy", 0.5625, 0.227, 0.7974], ["Ta", 0.8835, 0.5083, 0.8464], ["O", 0.696, 0.601, 0.6905], ["O", 0.5088, 0.9897, 0.9643], ["O", 0.7417, 0.423, 0.7758], ["O", 0.2436, 0.7668, 0.6884], ["O", 0.642, 0.8185, 0.9636], ["O", 0.4174, 0.1894, 0.8348], ["O", 0.9238, 0.3662, 0.737], ["Ta", 0.1726, 0.0165, 0.6676], ["O", 0.1414, 0.8186, 0.9643], ["O", 0.9478, 0.5218, 0.6835], ["O", 0.5776, 0.237, 0.8874], ["O", 0.3599, 0.3768, 0.6932], ["O", 0.9946, 0.9448, 0.753], ["Ta", 0.9989, 0.8655, 0.9333], ["O", 0.0249, 0.8443, 0.6893], ["O", 0.9973, 0.9979, 0.636], ["O", 0.8777, 0.4082, 0.8783], ["Dy", 0.1157, 0.5944, 0.7239], ["O", 0.9797, 0.4592, 0.6354], ["Ta", 0.8689, 0.0283, 0.6644], ["O", 0.8217, 0.6828, 0.9628], ["Dy", 0.1137, 0.1827, 0.8783], ["O", 0.3364, 0.6603, 0.6387], ["O", 0.5275, 0.9607, 0.7019], ["Dy", 0.4954, 0.2841, 0.9324], ["O", 0.1737, 0.9264, 0.7914], ["Ta", 0.934, 0.7537, 0.7639], ["Ta", 0.0792, 0.856, 0.831], ["O", 0.1561, 0.3248, 0.9636], ["O", 0.5152, 0.6941, 0.9172], ["Ta", 0.2917, 0.4866, 0.8306], ["O", 0.6873, 0.4306, 0.8386], ["O", 0.4515, 0.4693, 0.8396], ["O", 0.6615, 0.3283, 0.9631], ["O", 0.557, 0.3671, 0.7252], ["Dy", 0.9356, 0.1188, 0.7326], ["Ta", 0.0124, 0.3292, 0.9413], ["Ta", 0.165, 0.6774, 0.9354], ["O", 0.3846, 0.2559, 0.7738], ["Dy", 0.6217, 0.7138, 0.7229], ["O", 0.0301, 0.7127, 0.9167], ["Ta", 0.5146, 0.8618, 0.9346], ["Ta", 0.4157, 0.8282, 0.6715], ["O", 0.1591, 0.3198, 0.8096], ["O", 0.3224, 0.1659, 0.6387], ["O", 0.4571, 0.6804, 0.6858], ["O", 0.8185, 0.8048, 0.9154], ["O", 0.3494, 0.783, 0.7478], ["O", 0.0938, 0.6843, 0.7687]]}, "definitions": "The barrier for holes is the channel's valence edge less the insulator's, and that for electrons is the insulator's conduction edge less the channel's. By our own rule, the glass's valence edge passes over one filled level for every 20 anions, which in oxides usually puts it 0.2 to 0.7 eV under the highest, and with nitrogen can put it further. Its conduction edge passes over up to as many empty levels that are spread over fewer than ten atoms.", "run_times": ["r²SCAN and HSE06 on the channel's crystal in our DFT code (8 atoms): 8 s on 16 vCPUs (Intel Xeon).", "melt, quench and vibrations of the glass with PET-MAD, 6 runs (96 atoms): 2,187 to 2,338 s each on 4 vCPUs (AMD EPYC).", "r²SCAN relaxation of the glass in our DFT code, 6 runs (96 atoms): 128 to 1,449 s each on 16 vCPUs (AMD EPYC, Intel Xeon).", "levels of the glass in our DFT code, once with HSE06 and twice with dielectric-dependent PBE0, 6 runs (96 atoms): 197 to 603 s each on 16 vCPUs (AMD EPYC, Intel Xeon).", "melt and quench of the insulator on the channel with PET-MAD, 10 runs (276 atoms): 785 to 4,200 s each on 16 vCPUs (AMD EPYC, Intel Xeon).", "r²SCAN relaxation of the stack in our DFT code, 10 runs (372 atoms): 225 to 740 s each on 16 vCPUs (Intel Xeon)."]}